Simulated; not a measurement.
{"formula": "Lu2O3", "space_group": "R-3c", "property": "relaxed structure and formation energy", "method": {"name": "r²SCAN", "program": "dft", "known_error": "On oxides and halides in our tests, it missed measured formation enthalpies by 0.07 eV per atom and volumes by 1% on average. Its competing phases and elements may have used any of our builds. Put on one zero, their energies agreed within 0.13 meV per atom in nine of ten, but about one magnetic run in fifty ended in another state."}, "notes": ["A learned potential took the relaxation's first steps, and DFT finished it. No distortion of lower symmetry was looked for, except any that an order of spins or orbitals brings, so the crystal may be unstable against one.", "The hull is built from a list of measured and predicted phases of these elements, in the same method. Most of those were relaxed by a learned potential and then loosely by DFT, which in a few left the potential's cell as it was.", "The formation energy is relative to hcp Lu (ferromagnetic in r²SCAN, unlike the real metal; the moments lower that metal by about 25 meV per Lu atom) and O₂ molecules.", "The gap in r²SCAN is typically 20 to 30% too narrow, by our tests."], "structure": {"cell": {"a": 5.631, "c": 14.852}, "sites": [["Lu", "12c", 0, 0, 0.1426], ["O", "18e", 0.2946, 0, 0.25]], "relaxed_in": "r²SCAN", "before_relaxation": {"source": "a calculated one from the Alexandria database", "space_group": "R-3c", "cell": {"a": 5.636, "c": 14.852}, "sites": [["Lu", "12c", 0, 0, 0.143], ["O", "18e", 0.2946, 0, 0.25]]}}, "values": {"formation_energy_eV_per_atom": -3.816, "energy_above_hull_meV_per_atom": 44, "cohesive_energy_eV_per_atom": 7.25, "band_gap_eV": 4.6, "gap_is_direct": true, "least_direct_gap_eV": 4.6, "density_g_per_cm3": 9.72, "volume_Å3_per_atom": 13.59, "magnetic_order": "none", "dimensions_of_bonding": 3, "is_polar": false, "nearest_neighbours_Å": {"Lu–O": 2.18}, "neighbours": {"Lu": "6 O (3 at 2.18 and 3 at 2.30 Å) [LuO₆ octahedron, angles 77 to 105°]", "O": "4 Lu (2 at 2.18 and 2 at 2.30 Å)"}, "shortest_distances_of_other_pairs_Å": {"Lu–Lu": 3.19}, "lowest_mixture_of_other_formulas": [{"formula": "Lu7O12", "space_group": "R-3", "share_of_atoms": 0.95, "formation_energy_eV_per_atom": -3.431, "structure_is_by_analogy": true}, {"formula": "Lu", "share_of_atoms": 0.05}], "energy_above_that_mixture_meV_per_atom": -557}, "measured": ["Measured on Lu2O3 (Ia-3): band gap 5.79 eV (optical spectra).", "Measured on Lu2O3 (cubic, Ia-3): band gap 5.8 eV.", "Measured on Lu2O3 (Ia-3): band gap 5.5 eV.", "Measured on Lu2O3 (Ia-3): band gap 5.5 eV (optical edge).", "Measured on Lu2O3 (Ia-3): density 9.41 g/cm³.", "Measured on Lu2O3 (Ia-3): density 9.42 g/cm³ (theoretical density).", "Measured on Lu2O3 (bixbyite, Ia-3): density 9.426 g/cm³.", "Measured on Lu2O3 (Ia-3): formation enthalpy -449.8 kcal/mol (298 K).", "Measured on Lu2O3 (body-centred cubic, Ia-3): formation enthalpy -3.893 eV/atom (298.15 K).", "Measured on Lu2O3 (Ia-3): formation enthalpy -1878.2 kJ/mol (298.15 K).", "Measured on Lu2O3 (I213): volume 14.02 Å³/atom (diffraction)."], "notes_on_the_results": {"notes": ["Through its 6 O, Lu shares a face with 1 Lu, edges with 3 Lu, and corners with 9 Lu (Lu–O–Lu 116 to 131°).", "The crystal lies 44 meV per atom above another structure of this formula, a measured one (COD 1537844) in space group Ia-3. That structure has a formation energy of −3.860 eV per atom and 13.9 Å³ per atom, and is listed with 40 atoms in its primitive cell. On its own mesh of k-points, that structure's gap is 4.1 eV in r²SCAN.", "No moments survive from a start with parallel spins.", "The band gap is direct, at Γ."]}, "run_times": {"relaxation_and_ground_state": ["The learned potential PET-MAD, first guess at the structure, which DFT may not use (10 atoms): 14 s on 4 vCPUs (AMD EPYC).", "r²SCAN single point, 2 runs (10 atoms): 9 s (4×4×4 k-mesh, spin-polarised) and 11 s (7×7×7 k-mesh) on 4 vCPUs (AMD EPYC).", "r²SCAN relaxation (10 atoms, 4×4×4 k-mesh, 5 steps): 9 s on 4 vCPUs (AMD EPYC).", "r²SCAN single point with band energies, 2 runs (10 atoms, 4×4×4 k-mesh): 6 s (bands at 3 k-points) and 9 s (bands at 60 k-points) on 4 vCPUs (AMD EPYC).", "Together these used 3.9 vCPU-minutes."]}}